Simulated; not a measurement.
{"formula": "ZnSe0.964O0.036", "space_group": "F-43m", "property": "random alloy", "of": {"alloy": "ZnSe1-xOx", "x": 0.036}, "method": {"name": "r²SCAN on a special quasirandom cell of 110 atoms, at 0 K and without the entropy of mixing; the gap is HSE06's without spin–orbit coupling, self-consistent on one k-point, plus what a dense mesh adds in the end members, and with degenerate band edges averaged", "program": "The DFT code, and icet 4.0 for the arrangement", "known_error": "In our tests on 150 semiconductors to which it gave 1 to 4 eV, HSE06 missed the measured gap by 0.3 eV on average, and was up to about 1 eV too narrow in ionic ones."}, "notes": ["In our tests two codes' mixing energies differed by up to 1.3 meV per atom, which here would be 0.07 eV in the interaction parameter.", "The cell holds only 2 O atoms, so it is a rough stand-in for a random alloy, above all for the bowing.", "The distances are means over each shared site's 4 nearest atoms.", "The formation energy is relative to hcp Zn, trigonal Se and O₂ molecules."], "values": {"band_gap_eV": 2.17, "band_gap_with_spin_orbit_eV": 2.05, "gap_type": "direct", "valence_top_at": "Γ", "conduction_bottom_at": "Γ", "bowing_at_this_x_eV": 7.04, "bowing_with_spin_orbit_eV": 7.11, "end_members_gaps_in_this_structure_eV": {"ZnSe": 2.42, "ZnO": 2.41}, "mixing_energy_meV_per_atom": 17.4, "interaction_parameter_eV_per_shared_site": 0.992, "formation_energy_eV_per_atom": -0.862, "density_g_per_cm3": 5.31, "volume_Å3_per_atom": 22.22, "volume_above_vegards_law_percent": -0.2, "mean_nearest_neighbour_distances_Å": {"Zn–Se": 2.45, "Zn–O": 2.06}}, "structure": {"cell": {"a": 5.623}, "sites": [["Zn", "4a", 0, 0, 0], [{"Se": 0.964, "O": 0.036}, "4c", 0.25, 0.25, 0.25]], "relaxed_in": "r²SCAN", "starting_structure": "one between the relaxed ZnSe and ZnO, both begun in the structure of ZnSe, which is a measured one from the Crystallography Open Database"}, "ground_state": {"method": "r²SCAN", "program": "dft", "energy_above_hull_meV_per_atom": 17}, "notes_on_the_results": {"notes": ["The gap with spin–orbit coupling is HSE06's, less the 0.12 eV that the coupling takes from r²SCAN's gap in this cell.", "The structure is the supercell's average, in ZnSe's symmetry, and the atoms lie up to 0.39 Å from its sites. A learned potential took the relaxation's first steps, and DFT finished it."]}, "run_times": {"this_property": ["r²SCAN single point, 2 runs (2 atoms): 5 s (6×6×6 k-mesh, spin-polarised) and 5 s (9×9×9 k-mesh) on 4 vCPUs (Intel Xeon).", "r²SCAN relaxation (2 atoms, 6×6×6 k-mesh, 4 steps): 4 s on 4 vCPUs (Intel Xeon).", "r²SCAN single point with band energies, 2 runs (2 atoms, 6×6×6 k-mesh): 4 s (bands at 51 k-points) and 4 s (bands at 2 k-points) on 4 vCPUs (Intel Xeon).", "The learned potential PET-MAD, first guess at the structure, which DFT may not use (2 atoms): 13 s on 4 vCPUs (AMD EPYC).", "r²SCAN single point, 4 runs (2 atoms): from 3 s (7×7×7 k-mesh, spin-polarised) to 5 s (440 k-points) on 4 vCPUs (AMD EPYC), summing to 15 s.", "r²SCAN relaxation (2 atoms, 7×7×7 k-mesh, 4 steps): 4 s on 4 vCPUs (AMD EPYC).", "r²SCAN relaxation (110 atoms, 2×2×2 k-mesh, 4 steps): 4.9 min on 16 vCPUs (Intel Xeon).", "r²SCAN single point with band energies, 4 runs (2 atoms): from 2 s (7×7×7 k-mesh, bands at 96 k-points) to 3 s (55 k-points, bands at 1 k-point) on 4 vCPUs (AMD EPYC), summing to 10 s.", "r²SCAN single point with band energies (110 atoms, 1 k-point, bands at 1 k-point): 18 s on 16 vCPUs (AMD EPYC).", "The learned potential PET-MAD, relaxations of the shaken end members, with the choice of their supercell (110 atoms): 71 s on 4 vCPUs (Intel Xeon).", "HSE06 single point with band energies, 4 runs (2 atoms, bands at 1 k-point): from 6 s (6×6×6 k-mesh) to 8 s (9×9×9 k-mesh) on 16 vCPUs (Intel Xeon), summing to 26 s.", "icet and the learned potential PET-MAD, search for a special quasirandom structure, and its relaxation to start DFT from (110 atoms): 38 s on 4 vCPUs (Intel Xeon).", "r²SCAN+SOC single point with band energies, 2 runs (2 atoms, 55 k-points, bands at 1 k-point): 3 to 5 s each on 4 vCPUs (AMD EPYC).", "r²SCAN+SOC single point with band energies (110 atoms, 1 k-point, bands at 1 k-point): 1.9 min on 16 vCPUs (AMD EPYC).", "HSE06 single point with unfolded bands (110 atoms, 1 k-point, bands at 1 k-point): 32 min on 32 vCPUs (AMD EPYC).", "Together these used 19 vCPU-hours.", "Its runs, timed or not, include those on its pure end members."]}}